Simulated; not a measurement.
{"formula": "Ni15Zn4Ga", "space_group": "P4/mmm", "property": "magnetic ground state among collinear orders", "method": {"name": "r²SCAN", "program": "dft", "known_error": "On metals of V to Ni other than oxides and halides in our tests, it told rightly whether a magnet has a net moment or is an antiferromagnet in 82 of 96, made strong magnets' net moments 14% too large on average, and gave moments to 13 of 22 that have no magnetic order. Its competing phases and elements may have used any of our builds. Put on one zero, their energies agreed within 0.13 meV per atom in nine of ten, but about one magnetic run in fifty ended in another state."}, "notes": ["The moments are spins alone, and a site's is that within a sphere whose radius is about 0.4 of its atom's shortest bond.", "A label such as Ni1 counts that element's sites, in the structure's order.", "Moments that are too large can reverse the polarisation's sign, as they do in iron.", "In our tests r²SCAN made most magnetic metals' net moments too large, a few by over half. A weak moment can be several times too large, and even a large one may not be real."], "caution": "Some of these results are doubtful; see the notes after them.", "values": {"magnetic_order": "ferromagnetic", "kind_of_order_is_decided_in_this_method": true, "net_moment_μB_per_formula_unit": 6.82, "magnetisation_T": 0.36, "site_moments_μB": {"Ni1": 0.42, "Ni2": 0.54, "Ni3": 0.53, "Ni4": 0.54, "Ni5": 0.46, "Ni6": 0.54}, "spin_polarisation_at_fermi_level_percent": -60, "list_of_orders": [{"order": "parallel spins", "energy_meV_per_magnetic_atom": 0}, {"order": "spins opposed in all of the Ni3–Ni4 pairs at 3.53 Å (0.5 μB on only 73% of the Ni)", "energy_meV_per_magnetic_atom": 16.6}, {"order": "no moments", "energy_meV_per_magnetic_atom": 47}]}, "structure": {"cell": {"a": 3.536, "c": 17.647}, "sites": [["Ni", "1a", 0, 0, 0], ["Ni", "2e", 0, 0.5, 0.5], ["Ni", "2g", 0, 0, 0.2001], ["Ni", "2g", 0, 0, 0.4001], ["Ni", "4i", 0, 0.5, 0.1], ["Ni", "4i", 0, 0.5, 0.3002], ["Zn", "2h", 0.5, 0.5, 0.2004], ["Zn", "2h", 0.5, 0.5, 0.4001], ["Ga", "1c", 0.5, 0.5, 0]], "relaxed_in": "r²SCAN", "starting_structure": "a calculated one from the Alexandria database"}, "ground_state": {"method": "r²SCAN", "program": "dft", "energy_above_hull_meV_per_atom": 18}, "notes_on_the_results": {"notes": ["By their coarse meshes of k-points, the list's energies can be several meV off.", "The polarisation is averaged over about 0.1 eV, and is negative since it favours the minority spin.", "This is the lowest state found from 45 collinear starts. The list's distances and energies, per Ni, are from rougher runs with fewer k-points, on the structure relaxed from parallel spins. With the two compared states relaxed and with the full k-points, the best other state lies 15.8 meV per Ni higher."]}}